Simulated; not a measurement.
{"formula": "BeO", "space_group": "P4_2/mnm", "property": "point defect", "of": {"defect": "O vacancy"}, "method": {"name": "r²SCAN supercell at one k-point, searched from several starting structures in PBEsol, corrected for its size, and set against HSE06's band edges", "program": "VASP 6.6.1, with our DFT code for the band edges and the permittivity, and pydefect 0.10.1 for the correction", "known_error": "Seven anion vacancies' levels were 0.6 eV from measured ones on average; formation energies were 0.5 eV off for Schottky and Frenkel pairs, nearly all in halides, and a like calculation of neutral oxygen vacancies was 0.8 eV off."}, "notes": ["Charges from +2 to −4 were calculated, in a supercell of 128 atoms whose images lie 10.7 Å apart. There, at one mean-value k-point, away from Γ, VASP relaxed 16 defect structures with PBEsol, and then, with r²SCAN, the best at each charge that the defect held. A relaxation stops, often at its first step in the second functional, once it is predicted to gain under 4 meV more in the first or 8 meV in the second, and that gain is counted. One that runs out of steps may have up to 50 meV left. The size correction (after Kumagai and Oba) uses a static permittivity of 5.7 to 7.3 by axis.", "The remaining notes are on the crystal's structure and ground state.", "A real form can lie above another if it is made at high pressure or temperature. DFT can also misrank two forms, as r²SCAN puts rutile above anatase, and hcp Co above bcc.", "The gap in r²SCAN is typically 20 to 30% too narrow, by our tests."], "caution": "Some of these results are doubtful; see the notes after them.", "values": {"host_band_gap_eV": 9.14, "stable_charges": [2, 1, 0, -2], "further_charges_may_be_stable": true, "transition_levels": [{"charges": "+2/+1", "above_valence_band_eV": 3.82, "below_conduction_band_eV": 5.32}, {"charges": "+1/0", "above_valence_band_eV": 4.1, "below_conduction_band_eV": 5.04}, {"charges": "0/-2", "above_valence_band_eV": 8.09, "below_conduction_band_eV": 1.04}], "formation_energy_with_fermi_level_at_valence_band_top_eV": {"+2": -5.99, "+1": -2.17, "0": 1.93, "-1": 10.25, "-2": 18.11}, "formation_energy_with_fermi_level_in_mid_gap_eV": 1.93, "growth_for_these_energies": {"favours_the_defect": "most", "chemical_potentials_from_elements_at_0_K_eV": {"O": -5.92}, "in_equilibrium_with": ["elemental Be"]}, "opposite_growth": {"chemical_potentials_from_elements_at_0_K_eV": {"O": -1.1}, "in_equilibrium_with": ["O₂ gas at 1000 K and 1 bar"], "adds_to_formation_energy_eV": 4.83}, "unpaired_electrons": {"+2": 0, "+1": 1, "0": 0, "-2": 0}, "capture_of_a_carrier": {"charge_before": 1, "captures": "electron", "zero_phonon_line_eV": 5.04, "relaxation_energy_eV": 1.74, "mean_phonon_energy_meV": 92, "huang_rhys_factor": 18.8, "classical_barrier_to_nonradiative_capture_eV": 1.57, "emission_peak_if_radiative_eV": 3.31, "emission_width_at_300_K_eV": 0.97}}, "structure": {"cell": {"a": 4.604, "c": 2.683}, "sites": [["Be", "4f", 0.1733, 0.1733, 0], ["O", "4g", 0.1889, 0.8111, 0]], "relaxed_in": "r²SCAN", "starting_structure": "a calculated one from the Materials Project"}, "ground_state": {"method": "r²SCAN", "program": "our DFT code", "energy_above_hull_meV_per_atom": 15, "magnetic_order": "none"}, "notes_on_the_results": {"notes": ["Aligned by the mean electrostatic potential, HSE06's valence-band top lies 0.88 eV below r²SCAN's, and its conduction-band bottom 0.15 eV above r²SCAN's, whose gap is 8.10 eV with the supercell's settings. Unless it is said below, a deep level stays put while those edges move, so its depth changes by that edge's shift.", "The level (0/−2) takes more than one electron at once (negative U), and there the charge −1 lies 0.23 eV higher.", "At a charge of +2, its 4 nearest Be (at first 1.61 to 1.67 Å away) move about 0.45 Å outwards. At a charge of +1, with one unpaired electron and 56% of the atoms' spin on four Be and one O, its 4 nearest Be (at first 1.61 to 1.67 Å away) move about 0.15 Å outwards. At a charge of 0, its 4 nearest Be (at first 1.61 to 1.67 Å away) move about 0.05 Å inwards. At a charge of −2, its 4 nearest Be (at first 1.61 to 1.67 Å away) move by 0.1 to 0.3 Å inwards. At a charge of −3, with one unpaired electron and 31% of the atoms' spin on one Be, its 4 nearest Be (at first 1.61 to 1.67 Å away) move by 0.1 to 0.7 Å inwards.", "At a charge of +1 the defect can capture an electron from the conduction-band bottom, which frees 5.04 eV. The atoms then move, by 1.4 amu^½ Å in mass-weighted distance, and give 1.74 eV to phonons, so the emission peaks at 3.31 eV. Of that relaxation, 0.42 eV is the correction for the cell's size, mostly for the ions' polarisation beyond it. The motion and its forces are only those within the cell. By the forces that set off that motion, the phonons' mean energy is 92 meV, and so the Huang–Rhys factor is 19. That makes the band 0.94 eV wide at half its height in the cold, and 0.97 eV at 300 K. The two states' parabolas cross 1.6 eV up, which is the classical barrier to capture without light. Any error in HSE06's gap passes into these energies. Stiff modes rule the phonons' mean energy, so the Huang–Rhys factor is a lower bound. In our tests in GaN, this method's emission peaks were 0.15 to 0.9 eV too low.", "At a charge of −3 or −4 the defect has more electrons than its kind usually holds. The extra electrons may be trapped on the host's atoms beside it, and no run shows whether they would be lower if trapped far away.", "A charge more negative than −2 would be unusual for this defect, and isn't counted. Whether a charge more negative than −2 is stable isn't known, since that turns on an energy that this method can't give.", "These numbers aren't settled, and are only for information. With the Fermi level at the valence-band top, the formation energy came out at 26.63 eV at a charge of −3 and 35.34 eV at −4. Counted from the valence-band top, the runs put the level (−2/−3) at 8.52 eV and the level (−3/−4) at 8.71 eV.", "O₂ is taken as no richer than at 1000 K and 1 bar, and all else is at 0 K. With the Fermi level less than 3.00 eV above the valence-band top, or less than 0.08 eV below the conduction-band bottom, its energy is below zero, so it would form until it had pushed the Fermi level back.", "HSE06 often makes so wide a gap too narrow, by a few tenths of an eV or, in the widest, by over 2 eV, so levels may lie further from one edge or both than is given, and one just inside the true gap may be missed. The edges' error also passes into the formation energies of charged states, and of those with a shallow or localised carrier.", "The remaining notes are on the crystal's structure and ground state.", "The crystal lies 15 meV per atom above another structure of this formula, a measured one (COD 9008861) in space group P6_3mc."]}, "run_times": {"this_property": ["Our DFT code, r²SCAN single point (8 atoms, 160 k-points): 4 s on 4 vCPUs (AMD EPYC).", "Our DFT code, HSE06 single point with band energies (8 atoms, 108 k-points, bands at 1 k-point): 7 s on 16 vCPUs (AMD EPYC).", "Our DFT code, r²SCAN single point with band energies (8 atoms, 539 k-points, bands at 4 k-points): 5 s on 4 vCPUs (AMD EPYC).", "Our DFT code, r²SCAN DFPT Γ-point phonons, permittivity and Born charges with their ground state (8 atoms, 160 k-points, further k-points of its own for the field's response): 12 s on 4 vCPUs (AMD EPYC).", "pydefect, finite-size charge corrections, 21 runs: 2 to 3 s each on 4 vCPUs, summing to 43 s.", "Its runs, timed or not, include those on the perfect crystal, and any on an element, but not those behind its hull of competing phases."]}}